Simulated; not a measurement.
{"formula": "NbOCl3", "space_group": "P-42_1m", "property": "Pockels effect", "method": {"name": "r²SCAN perturbation theory for χ⁽²⁾, the Raman tensors and the Born charges, and r²SCAN+rVV10 finite displacements for the vibrations at Γ, in a clamped cell at 0 K and at low optical frequency", "program": "The DFT code, with our own scripts for combining those by Veithen, Gonze and Ghosez's formula", "known_error": "In our tests on ten bulk crystals with gaps over 1.5 eV in r²SCAN, a main entry was typically 16% from the measured one and 0.6 to 1.3 times it, but three or four times off against films of AlN and GaN, and other entries were rougher."}, "notes": ["r is in Voigt's notation, with x, y and z along a, b and c. Symmetry gives the entries that aren't listed, and all change sign in the inverted crystal.", "Each largest value is over all polarisations of the light and directions of the field. The field's sense, which isn't given, is the one that makes r positive, and its parts' signs follow that.", "A field E changes the refractive index n by −n³rE/2.", "A direction in square brackets is a lattice vector's.", "The remaining notes are on the crystal's structure and ground state.", "The gap of a halide in r²SCAN+rVV10 is typically 25 to 35% too narrow, by our tests."], "structure": {"cell": {"a": 10.84, "c": 3.879}, "sites": [["Nb", "4e", 0.1276, 0.6276, 0.2025], ["O", "4e", 0.1154, 0.6154, 0.746], ["Cl", "4e", 0.3939, 0.8939, 0.7393], ["Cl", "8f", 0.107, 0.8363, 0.2532]], "relaxed_in": "r²SCAN+rVV10", "starting_structure": "a measured one from the Crystallography Open Database"}, "values": {"largest_r_pm_per_V": 0.64, "largest_n3r_pm_per_V": 4.68, "largest_n3r_over_the_permittivity_along_the_field_pm_per_V": 0.71, "of_the_largest_r": {"light_polarised": "along [111]", "field": "at θ = 21° from z and φ = 45° from x", "electrons_part_pm_per_V": 0.08, "ions_part_pm_per_V": 0.56, "clamped_permittivity_along_the_field": 9.13, "vibrations_that_give_most": [{"frequency_cm-1": 129, "part_pm_per_V": 0.78, "kinetic_energy": "94% on Cl"}, {"frequency_cm-1": 158, "part_pm_per_V": -0.7, "kinetic_energy": "57% on Cl and 41% on Nb"}, {"frequency_cm-1": 649, "part_pm_per_V": 0.41, "kinetic_energy": "90% on O"}]}, "of_the_largest_n3r": {"light_polarised": "at θ = 63° from z and φ = 45° from x", "field": "at θ = 37° from z and φ = 45° from x", "refractive_index": 1.95, "r_pm_per_V": 0.63, "electrons_part_pm_per_V": 0.08, "ions_part_pm_per_V": 0.55, "vibrations_that_give_most": [{"frequency_cm-1": 129, "part_pm_per_V": 0.57, "kinetic_energy": "94% on Cl"}, {"frequency_cm-1": 158, "part_pm_per_V": -0.51, "kinetic_energy": "57% on Cl and 41% on Nb"}]}, "of_the_largest_n3r_over_the_permittivity": {"light_polarised": "at θ = 48° from z and φ = 45° from x", "field": "at θ = 74° from z and φ = 45° from x", "refractive_index": 1.971, "r_pm_per_V": 0.55, "electrons_part_pm_per_V": 0.08, "ions_part_pm_per_V": 0.47, "clamped_permittivity_along_the_field": 5.9, "vibrations_that_give_most": [{"frequency_cm-1": 273, "part_pm_per_V": 0.2, "kinetic_energy": "46% on O, 33% on Cl and 21% on Nb"}, {"frequency_cm-1": 287, "part_pm_per_V": 0.17, "kinetic_energy": "42% on Cl, 42% on O and 16% on Nb"}]}, "r_pm_per_V": {"r63": -0.63, "r41": -0.47}, "electrons_parts_pm_per_V": {"r63": -0.07, "r41": -0.07}, "ions_parts_pm_per_V": {"r63": -0.56, "r41": -0.41}, "refractive_indices_for_light_polarised": {"across c": 1.933, "along c": 2.02}}, "ground_state": {"method": "r²SCAN+rVV10", "program": "dft", "energy_above_hull_meV_per_atom": 0, "magnetic_order": "none"}, "notes_on_the_results": {"notes": ["The electrons' response keeps r²SCAN's own gap, which is about 3.2 eV on its k-mesh, though a mesh can miss the band edges. The cell is clamped, as above its acoustic resonances, so the part that a piezoelectric strain adds is left out."]}, "run_times": {"this_property": ["r²SCAN DFPT Raman tensors and χ⁽²⁾ with their ground state (20 atoms, 6 k-points, 48-point k-mesh for the density and further k-points of its own for the field's response): 2.0 min on 16 vCPUs (AMD EPYC).", "r²SCAN+rVV10 finite-difference Γ-point phonons with their ground state (20 atoms, 24 k-points): 59 s on 16 vCPUs (AMD EPYC).", "r²SCAN DFPT permittivity and Born charges with their ground state (20 atoms, 24 k-points, further k-points of its own for the field's response): 27 s on 16 vCPUs (AMD EPYC).", "Together these used 55 vCPU-minutes."]}}